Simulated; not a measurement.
{"formula": "LaY3Se6", "space_group": "P2_1/m", "property": "barrier to an atom's migration", "of": {"atom": "Se", "mechanism": "interstitial", "path": "the easiest"}, "method": {"name": "r²SCAN+rVV10 in a supercell, on paths from nudged elastic bands in the learned potential PET-MAD", "program": "The DFT code, with UPET 0.3.1 and ASE 3.30 for the paths", "known_error": "For insulators' own interstitials we have compared only four barriers with measurements, and plain r²SCAN was 0.2 to 0.4 eV too low for F in three fluorites, and 0.06 for Ag in AgBr."}, "notes": ["The barrier is the least energy, above the lowest form of one isolated interstitial, at which the hops that were found join into an endless path. The energy to make the interstitial, its binding to other defects, and zero-point motion are left out.", "The supercell has 60 atoms and repeats every 11.6 Å, with the crystal's lattice held. The supercell is neutral, but its interstitial may pass charge to the crystal's bands, and a real one may be charged.", "The potential's own figures, the hops' lengths and the size corrections come from structures that the learned potential PET-MAD relaxed and DFT didn't. The potential was trained on r²SCAN.", "Each energy has its own size correction, for the strain between the defect and its periodic copies, which the potential finds in a cell of 240 atoms.", "For such a defect a potential can be much farther from DFT than for a simple ion in a salt.", "An element's sites are numbered in the order in which the structure lists them.", "The search follows a limited number of forms and hops, and can miss a lower path.", "Fixed settings of the search for hops, unless a run says otherwise: BFGS relaxes the defect's forms to 0.015 eV/Å or for 150 steps, whichever comes first. Each hop is first relaxed halfway along, in up to 5 of the roomiest ways past the atoms in between. Only hops that may bear on a barrier, and a few more, get a band, by one of those ways. Another way gets one only if its middle lies below that band's top, so a lower way can be missed. A band starts with 5 to 9 images between its ends, and has springs of 1 eV/Å² and the improved tangent. FIRE moves it to 0.3 eV/Å or for 25 steps, and then, with its top image climbing and looser limits for the others, to 0.04 eV/Å or for 80 steps. A band that passes a resting place is split there. A top image that hasn't settled is then moved on its own, by BFGS. A hop is given up if its ends relax to other places, if over 0.12 eV/Å is left on its top image, or if an atom jumps over 2.2 Å between images. In a larger cell BFGS relaxes each form and saddle to 0.01 eV/Å or for 110 steps, with a saddle kept from moving along its unstable mode, or along its band if none is found. It counts as lost there if its fastest atom's distance to one of its 4 nearest neighbours changes by over 0.3 Å. Any band still running 120 minutes into the search is stopped, and so is any relaxation at 180 minutes.", "Fixed settings of the denser bands in PET-MAD: up to 12 hops that still have no saddle, and may decide the easiest path or the barrier that was asked for, get such bands from two starts, and keep the lower. Those have 7 to 35 images between their ends, whatever number the run has set, and springs of 5 eV/Å². FIRE moves them whole for up to 250 steps, and only then do their top images climb, by BFGS. They are given up 220 minutes into the search, and in this potential the search's other two limits on time are 180 minutes longer than usual.", "Fixed settings of DFT's correction of a hop: it takes up to 10 quasi-Newton steps, which start from the potential's force constants and move no atom over 0.2 Å. They end once the next is predicted to change the energy by under 0.02 eV, or 0.06 after the last that is allowed, and that change is added. A saddle whose first forces reach 0.15 eV/Å (rms) is also tested by a step off it, if any step is left."], "caution": "The crystal's structure or ground state is in some doubt; see the notes after the results.", "structure": {"cell": {"a": 11.585, "b": 4.147, "c": 11.878, "beta": 109.15}, "sites": [["La", "2e", 0.0496, 0.25, 0.196], ["Y", "2e", 0.1597, 0.25, 0.5868], ["Y", "2e", 0.4422, 0.25, 0.3339], ["Y", "2e", 0.6799, 0.25, 1], ["Se", "2e", 0.1195, 0.25, 0.9646], ["Se", "2e", 0.3917, 0.25, 0.5567], ["Se", "2e", 0.4813, 0.25, 0.1141], ["Se", "2e", 0.7342, 0.25, 0.7712], ["Se", "2e", 0.8024, 0.25, 0.2501], ["Se", "2e", 0.9163, 0.25, 0.5931]], "relaxed_in": "r²SCAN+rVV10", "starting_structure": "a calculated one from the Alexandria database"}, "values": {"barrier_eV": 0.47, "path_crosses_the_crystal": "along b", "hops_calculated_in_DFT": [{"between": "form B and form B", "atoms_move_by_Å": [1.75, 1.4, 1.39], "saddle_above_the_lowest_form_eV": 0.47}, {"between": "form A and form B", "atoms_move_by_Å": [2.0, 1.4, 1.13], "saddle_above_the_lowest_form_eV": 0.52}], "neighbours_of_the_atom_that_moves_farthest": {"at_the_limiting_saddle": "1 Y at 2.75 Å and 2 Se at 2.56 Å", "nearest_other_atom_there": "Y at 3.23 Å", "nearest_Y_there_had_they_not_moved": "2.73 Å"}, "size_correction_in_the_barrier_eV": -0.02, "by_the_learned_potential_alone": {"barrier_eV": 0.52, "energies_along_the_limiting_hop_without_size_correction_eV": [0.23, 0.26, 0.38, 0.54, 0.41, 0.27, 0.23], "limiting_hop_bows_by_Å": 0.2}}, "ground_state": {"method": "r²SCAN+rVV10", "program": "dft", "energy_above_hull_meV_per_atom": 0, "magnetic_order": "none"}, "notes_on_the_results": {"notes": ["As the potential relaxes it, without DFT, the interstitial can rest in several forms. Form A is a pair of Se atoms 2.37 Å apart, in place of one on a site of Se2. Form B, which is 0.20 eV higher, is a pair of Se atoms 2.39 Å apart, in place of one on a site of Se3. Form C, which is 0.45 eV higher, is at (0.33, 0.19, 0.81), with 3 Y at 2.77 to 3.11 Å and 1 Se at 2.43 Å. Form D, which is 0.44 eV higher, is a pair of Se atoms 2.41 Å apart, in place of one on a site of Se5.", "For the interstitial, DFT's energy is that of a structure which the potential relaxed and DFT didn't, since DFT's forces on it were already small.", "The interstitial and the saddle were both started with a spin, and ended with none.", "On the potential's interstitial and saddle, r²SCAN+rVV10 found forces of 0.06 eV/Å (rms). Relaxing the saddle in r²SCAN+rVV10 moved atoms by up to 0.09 Å. That took 1 step for the saddle.", "Of 40 candidate hops, the potential has a finished band for 30. The search dropped 7 of the 40 beforehand, for lying over about 5 eV halfway or for sliding to another resting place. With no correction for the cell's size, it has the limiting hop's top at 0.54 eV. The lowest hops that this calculation left to the potential are one from form A to form A, in which the interstitial only turns in place, 2 atoms moving by 1.33 and 0.81 Å, with its top at 0.36 eV; one from form D to form C, in which 2 atoms move together, by 1.92 and 1.13 Å, at 0.69 eV; one from form A to form D, in which 3 atoms move together, by 1.91, 1.13 and 1.13 Å, at 0.84 eV. Those with no finished band include one from form B to form C, in which 3 atoms move, by 3.28, 2.73 and 1.40 Å, whose roughly relaxed middle lies at 1.16 eV.", "By the potential alone, on structures that it relaxed and with its size corrections, joining hops into one network in the bc plane takes 1.1 eV more than its own easiest path. The search sought no hop to a further resting place, which the potential alone puts 0.56 eV above the lowest form in the cell of 60 atoms. That is below the potential's own top for that network's highest hop, so a path by way of it might be lower.", "As the potential relaxes it, form C has equivalent places 0.5 Å apart, which the search counts as one. No saddle was sought for the step between them, so if a network in more directions needs that step, its barrier may be higher.", "No barrier is given for all three directions, since the search in the learned potential found no path in all three directions among the hops of up to 6.3 Å that it screened. It dropped 7 of those, for lying over about 5 eV halfway or for sliding to another resting place. Longer hops, and paths by way of any but the lowest few resting places, weren't tried.", "In the supercell the potential has 0.54 eV for the saddle that limits its own easiest path, and on the same structures, with no atom moved, a second potential, PET-OMat, has 0.45 eV.", "The remaining notes are on the crystal's structure and ground state.", "At its size, the gap in r²SCAN+rVV10 is typically 20 to 40% too narrow, by our tests, and can be under half the real one."]}, "run_times": {"this_property": ["The learned potential PET-MAD, relaxations and nudged elastic bands for an interstitial's hops, then single points of the smaller cell in PET-OMat (61 atoms, at least 30 paths, minima and saddles relaxed again with 241 atoms): 2.0 h on 16 vCPUs (AMD EPYC).", "The learned potential PET-MAD, finite-difference Hessian to precondition DFT's steps, 3 runs (61 atoms): 35 to 41 s each on 4 vCPUs, summing to 1.9 min.", "r²SCAN+rVV10 single point, 5 runs (61 atoms, 1 k-point, spin-polarised): 20 to 29 s each on 16 vCPUs (AMD EPYC), summing to 2.0 min.", "Together these used 33 vCPU-hours."]}}